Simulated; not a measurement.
{"formula": "CaAl2Ge2O8", "space_group": "P-3", "property": "surface energy and band edges", "of": {"face": "(0 0 0 1)", "termination": "half a plane of Ca, with 3 O at 1.41 Å beneath it as cut"}, "method": {"name": "r²SCAN on a slab, with HSE06 for the band edges that are marked so", "program": "dft", "known_error": "In our tests on ten faces, ionisation energies were on average 0.4 eV off in HSE06 and 0.8 in r²SCAN, and up to 1.1 and 1.7 too low (MgO), and seven faces' affinities 0.3 and 0.4 eV off on average, and up to 0.9 and 1.2; the surface energy is untested."}, "notes": ["The cut leaves half of one plane on each side, and a face that ends in a whole plane can have very different values.", "The cut breaks 12.7 Ca–O (2.41 Å) bonds per nm², for the two new faces together.", "The slab is bare and stoichiometric. A learned potential (PET-OMat) chose its cut and starting positions, from which r²SCAN relaxed it, with its middle held. A reconstruction may have been missed.", "The remaining notes are on the crystal's structure and ground state.", "The gap in r²SCAN is typically 20 to 30% too narrow, by our tests."], "values": {"surface_energy_J_per_m2": 0.86, "ionisation_energy_eV": 5.74, "electron_affinity_eV": 1.24, "ionisation_energy_hse06_eV": 6.57, "electron_affinity_hse06_eV": 0.9, "gap_at_face_eV": 4.5, "tensile_surface_stress_averaged_over_directions_N_per_m": -2.8, "outer_atoms_move_out_from_slab_middle_A": {"Ca": -0.64}}, "structure": {"cell": {"a": 5.232, "c": 7.496}, "sites": [["Ca", "1a", 0, 0, 0], ["Al", "2d", "1/3", "2/3", 0.2737], ["Ge", "2d", "1/3", "2/3", 0.727], ["O", "2d", "1/3", "2/3", 0.5005], ["O", "6g", 0.0009, 0.3747, 0.8121]], "relaxed_in": "r²SCAN", "starting_structure": "a calculated one, made by putting other elements into a structure from the Materials Project or the Crystallography Open Database and relaxing it with the learned potential PET-OMat", "slab": {"atoms": 78, "thickness_A": 22.5, "surface_cell": {"a": 5.23, "b": 9.06, "gamma": 90.0}}}, "ground_state": {"method": "r²SCAN", "program": "dft", "energy_above_hull_meV_per_atom": 42, "magnetic_order": "none"}, "run_times": {"this_property": ["The learned potential PET-OMat, first guess at the structure, which DFT may not use (13 atoms): 11 s on 4 vCPUs (Intel Xeon).", "The learned potential PET-OMat, screening and relaxations of candidate slabs, 3 runs (at most 128 atoms): from 2.6 min (1 face) to 8.6 min (13 faces) on 16 vCPUs (AMD EPYC), summing to 17 min.", "r²SCAN relaxation in a fixed cell, 3 runs (cell with vacuum): from 15 s (39 atoms, 8 k-points, 6 steps) to 69 s (78 atoms, 4 k-points, 10 steps) on 16 vCPUs (AMD EPYC), summing to 1.9 min.", "r²SCAN single point, 4 runs: from 9 s (13 atoms, 84 k-points) to 50 s (39 atoms, 12 k-points, cell with vacuum) on 4 vCPUs, summing to 1.8 min.", "r²SCAN single point, 2 runs: 10 s (26 atoms, 54 k-points) and 20 s (78 atoms, 9 k-points, cell with vacuum) on 16 vCPUs.", "r²SCAN relaxation in a fixed cell, 3 runs (cell with vacuum): from 27 s (65 atoms, 8 k-points, 7 steps) to 59 s (130 atoms, 4 k-points, 7 steps) on 16 vCPUs (AMD EPYC), summing to 2.0 min.", "r²SCAN single point, 6 runs (cell with vacuum): from 12 s (39 atoms, 6 k-points) to 90 s (130 atoms, 9 k-points) on 16 vCPUs, summing to 3.3 min.", "r²SCAN single point with band energies, 3 runs (cell with vacuum): from 39 s (65 atoms, 12 k-points, bands at 22 k-points) to 1.9 min (130 atoms, 9 k-points, bands at 14 k-points) on 16 vCPUs (AMD EPYC), summing to 3.3 min.", "r²SCAN single point with band energies, 2 runs (13 atoms, bands at 1 k-point): 5 s (24 k-points) and 6 s (48 k-points) on 4 vCPUs (AMD EPYC).", "HSE06 single point with band energies (13 atoms, 24 k-points, bands at 1 k-point): 14 s on 16 vCPUs (AMD EPYC).", "HSE06 single point, 3 runs (cell with vacuum): from 50 s (39 atoms, 6 k-points) to 1.7 min (78 atoms, 4 k-points) on 16 vCPUs (AMD EPYC), summing to 3.7 min.", "Together these used 8.7 vCPU-hours.", "These runs were for 3 cuts of its faces together."]}}